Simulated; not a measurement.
{"material": "ScB₂ on c-BN(001)", "family": "contacts to nitride semiconductors", "design": {"semiconductor": "c-BN", "face": "(001)", "contact": "ScB2"}, "name": "ScB₂ on c-BN(001)", "semiconductor": "c-BN", "semiconductor_face": "(001)", "contact": "ScB2", "contact_structure": "relaxed from COD 1510831", "contact_space_group": "P6/mmm", "spin": "none, so any magnetic order is left out", "terminating_element": null, "segregated_element": null, "method": "Periodic cells of alternating semiconductor and contact, each with two interfaces and its own orientation of the contact, which takes the strain. The learned potential PET-MAD chose each cell's endings and arrangement. Our DFT code then relaxed all but the semiconductor's middle in r²SCAN (PAW, 480 eV). A barrier joins r²SCAN's Fermi level to the bulk's HSE06 band edges through the electrostatic potential in that middle, with spin–orbit coupling in the valence edge. It and the interface energy are means of the cell's two interfaces. The interface energy is against the bulk semiconductor and the strained contact, whose strain energy is the learned potential's, at the chemical potentials given, which are in the middle of any range that is left free, and against the pure element for any added atoms. That with no reservoir has each cell at the potentials that favour it least, of those that the two crystals allow. A relaxation has settled once its forces are under 0.12 eV/Å and the next step promises under 0.03 eV, or once they are under 0.35 eV/Å and two steps have gained under 0.03 eV.", "check_against_measurements": {"summary": "This method failed its comparison with measurements on such contacts. Against published electron barriers of 13 contacts on GaN and AlN, it was 1.16 eV off (root mean square), though studies of n-type and p-type layers differ by more than that among themselves. Within one study, the difference between two contacts was 1.00 eV off, which is worse than the 0.42 eV of predicting none. AlGaN₂, BN, most compounds and interface energies are unchecked. That comparison came before the search was made to favour stoichiometric faces, and a rerun of most of its cases was still worse than predicting none. The calculated gaps of GaN and AlN are 3.15 and 5.61 eV, against a measured 3.43 (Liu et al., MRS Proceedings) and 6.02 (Physical Review B 82, 075208, 2010). So these values are this method's, and aren't known to be a real contact's.", "properties": {}}, "notes": ["with one cell, the barrier is that of the arrangement found, and another search could give a different one", "every interface is clean and at 0 K; the search lets the outer 3 to 4 Å of each crystal mix, which for a reactive metal can take up most or all of the contact, as that may be only 11 Å thick", "the search is short and can miss the lowest arrangement, and the barriers have no image lowering or band bending", "the k-mesh is shifted to leave out the zone's centre, so states at a band's very edge aren't sampled; a negative barrier means that the Fermi level lies in the band, and its size is rough", "VASP supplied the band edges' small steps from the k-mesh to the true extrema, and the spin–orbit shift", "in choosing the cells, any more or less N than a stoichiometric face has was priced at whichever end of the semiconductor's range of chemical potentials favours it least"], "electron_barrier_eV": 2.54, "hole_barrier_eV": 3.24, "hse06_band_gap_eV": 5.78, "interface_energy_J_per_m2": 2.99, "interface_energy_with_no_reservoir_J_per_m2": 4.68, "values_are": "means over the cells", "cells_without_a_result": 0, "barrier_standard_error_eV": 0.89, "barrier_standard_error_is": "from the difference between a cell's two interfaces", "chemical_potentials_against_the_elements_eV": {"B": -0.69, "N": -1.95, "Sc": -1.37}, "cells": [{"contact_face": "(0001)", "contact_strains_percent": [-2.4, -6.1], "area_angstrom2": 39.2, "formula": "B95N57Sc25", "electron_barrier_eV": 2.54, "hole_barrier_eV": 3.24, "interface_energy_J_per_m2": 2.99, "rough_electron_barriers_at_the_semiconductors_upper_and_lower_faces_from_the_field_in_its_middle_eV": [1.65, 3.42], "k_mesh": [6, 4, 1], "largest_force_eV_per_angstrom": 0.212, "relaxation_settled": true, "thickest_mixed_layer_angstrom": 0.0, "contact_atoms": 65, "contact_atoms_over_3.6_angstrom_from_the_semiconductors": 39, "structure_from_the_learned_potential": {"lattice_angstrom": [[-5.11, 0.0, 0.0], [-2.555, -7.665, 0.0], [-1.832, 0.88, 33.789]], "species": ["B", "B", "B", "B", "B", "B", "B", "B", "B", "B", "Sc", "Sc", "Sc", "Sc", "Sc", "N", "N", "N", "B", "N", "B", "B", "B", "B", "B", "B", "N", "N", "N", "N", "N", "N", "B", "B", "B", "B", "B", "B", "N", "N", "N", "N", "N", "N", "B", "B", "B", "B", "B", "B", "N", "N", "N", "N", "N", "N", "B", "B", "B", "B", "B", "B", "N", "N", "N", "N", "N", "N", "B", "B", "B", "B", "B", "B", "N", "N", "N", "N", "N", "N", "B", "B", "B", "B", "B", "B", "N", "N", "N", "N", "N", "N", "B", "B", "B", "B", "B", "B", "N", "N", "N", "N", "N", "N", "B", "B", "B", "B", "B", "B", "N", "N", "N", "N", "N", "N", "B", "B", "B", "B", "B", "B", "N", "N", "N", "N", "N", "Sc", "Sc", "Sc", "Sc", "Sc", "B", "B", "B", "B", "B", "B", "B", "B", "B", "B", "Sc", "Sc", "Sc", "Sc", "Sc", "B", "B", "B", "B", "B", "B", "B", "B", "B", "B", "Sc", "Sc", "Sc", "Sc", "Sc", "B", "B", "B", "B", "B", "B", "B", "B", "B", "B", "Sc", "Sc", "Sc", "Sc", "Sc"], "cartesian_positions_angstrom": [[-4.149, -4.73, -11.533], [-1.569, -3.172, -11.533], [-1.605, -0.11, -11.52], [-3.286, -0.102, -11.516], [-5.841, -4.717, -11.501], [-3.276, -3.166, -11.504], [-0.748, -1.656, -11.493], [-3.317, -6.247, -11.485], [-4.129, -1.644, -11.48], [-6.687, -6.242, -11.471], [-5.032, -0.13, -9.804], [-2.467, -4.659, -9.792], [-4.908, -3.267, -9.761], [-2.422, -1.544, -9.642], [-5.023, -6.255, -9.536], [-1.294, -0.094, -8.217], [-3.765, -0.058, -8.207], [-3.854, -4.897, -8.177], [-1.349, -3.105, -8.182], [-6.351, -4.718, -8.083], [-5.101, -0.017, -7.347], [-2.533, -0.021, -7.324], [-2.595, -5.03, -7.268], [-5.074, -5.004, -7.246], [-5.33, -2.596, -7.045], [-2.382, -2.601, -7.022], [-2.551, -6.366, -6.412], [-5.104, -6.364, -6.382], [-5.103, -1.288, -6.348], [-2.565, -1.287, -6.314], [-2.602, -3.839, -6.225], [-5.084, -3.827, -6.218], [-6.387, -6.378, -5.477], [-3.83, -6.372, -5.47], [-3.838, -1.281, -5.41], [-1.272, -1.268, -5.396], [-6.395, -3.843, -5.346], [-3.841, -3.831, -5.334], [-6.39, -7.654, -4.537], [-3.829, -7.648, -4.532], [-6.391, -5.127, -4.51], [-1.278, -2.548, -4.493], [-3.832, -5.127, -4.498], [-3.837, -2.542, -4.481], [-5.108, -5.122, -3.608], [-5.11, -2.551, -3.591], [-2.558, -5.122, -3.605], [-2.559, -2.548, -3.592], [-2.557, 0.008, -3.621], [0.005, 0.007, -3.619], [-5.11, -3.832, -2.71], [-5.11, -1.278, -2.71], [-2.555, -3.832, -2.71], [-2.555, -1.278, -2.71], [-5.11, -6.387, -2.71], [-2.555, -6.387, -2.71], [-3.832, -6.387, -1.807], [-3.832, -3.832, -1.807], [-6.387, -6.387, -1.807], [-1.278, -3.832, -1.807], [-1.278, -1.278, -1.807], [-3.832, -1.278, -1.807], [-3.832, -5.11, -0.903], [-3.832, -2.555, -0.903], [-6.387, -5.11, -0.903], [-1.278, -2.555, -0.903], [-1.278, 0.0, -0.903], [-3.832, 0.0, -0.903], [0.0, 0.0, 0.0], [-2.555, -5.11, 0.0], [-2.555, 0.0, 0.0], [-5.11, -5.11, 0.0], [-5.11, -2.555, 0.0], [-2.555, -2.555, 0.0], [-2.555, -6.387, 0.903], [-2.555, -3.832, 0.903], [-5.11, -6.387, 0.903], [-5.11, -3.832, 0.903], [-5.11, -1.278, 0.903], [-2.555, -1.278, 0.903], [-3.832, -1.278, 1.807], [-6.387, -6.387, 1.807], [-1.278, -1.278, 1.807], [-3.832, -6.387, 1.807], [-3.832, -3.832, 1.807], [-1.278, -3.832, 1.807], [-3.832, 0.0, 2.71], [-6.387, -5.11, 2.71], [-1.278, 0.0, 2.71], [-3.832, -5.11, 2.71], [-3.832, -2.555, 2.71], [-1.278, -2.555, 2.71], [-2.554, -2.559, 3.599], [-2.554, -0.002, 3.597], [-5.11, -2.566, 3.599], [0.001, 0.003, 3.601], [-2.554, -5.103, 3.599], [-5.11, -5.103, 3.597], [-5.104, -1.286, 4.501], [-5.108, -6.384, 4.501], [-2.551, -6.378, 4.506], [-2.553, -1.286, 4.505], [-2.55, -3.83, 4.517], [-5.107, -3.835, 4.513], [-1.268, -1.301, 5.371], [-3.834, -1.301, 5.377], [-3.835, -6.366, 5.374], [-6.379, -6.36, 5.376], [-1.273, -3.83, 5.402], [-3.828, -3.834, 5.403], [-1.277, -0.006, 6.306], [-6.39, -7.658, 6.308], [-1.265, -2.553, 6.328], [-3.828, -2.556, 6.338], [-6.383, -5.105, 6.333], [-3.834, -5.113, 6.338], [-2.56, -0.247, 7.092], [-2.562, -7.422, 7.095], [-5.107, -2.492, 7.148], [-5.111, -5.183, 7.149], [-2.546, -2.581, 7.305], [-2.556, -5.085, 7.309], [-2.571, -1.115, 8.183], [-2.571, -6.558, 8.185], [-2.553, -3.833, 8.201], [-5.116, -5.414, 8.497], [-5.115, -2.262, 8.497], [-4.255, -6.916, 9.654], [-4.255, -0.755, 9.655], [-4.272, -3.835, 9.658], [-6.83, -5.334, 9.714], [-1.72, -2.335, 9.715], [-0.854, -0.777, 11.443], [-5.964, -6.898, 11.444], [-3.425, -5.375, 11.463], [-3.425, -2.301, 11.464], [-5.963, -3.837, 11.47], [-2.572, -6.906, 11.47], [-2.572, -0.769, 11.47], [-2.578, -3.838, 11.502], [-5.123, -5.372, 11.522], [-5.123, -2.302, 11.522], [-4.273, -6.904, 13.28], [-6.832, -5.368, 13.282], [-4.274, -3.833, 13.291], [-1.722, -2.298, 13.282], [-4.273, -0.762, 13.28], [-5.128, -5.37, 15.084], [-2.572, -3.836, 15.085], [-5.128, -2.302, 15.084], [-2.573, -0.769, 15.082], [-2.573, -6.902, 15.082], [-3.418, -5.37, 15.081], [-5.973, -3.836, 15.081], [-3.418, -2.302, 15.081], [-0.862, -0.77, 15.079], [-5.972, -6.902, 15.079], [-4.274, -6.897, 16.884], [-6.829, -5.364, 16.886], [-4.274, -3.83, 16.884], [-1.719, -2.297, 16.885], [-4.274, -0.764, 16.885], [-5.127, -5.367, 18.683], [-2.573, -3.832, 18.683], [-5.127, -2.301, 18.684], [-2.572, -0.768, 18.684], [-2.574, -6.9, 18.682], [-3.418, -5.368, 18.683], [-5.971, -3.834, 18.682], [-3.416, -2.301, 18.684], [-0.862, -0.767, 18.684], [-5.97, -6.9, 18.683], [-4.274, -6.893, 20.494], [-6.832, -5.361, 20.474], [-4.272, -3.835, 20.487], [-1.712, -2.292, 20.484], [-4.273, -0.761, 20.479]]}, "structure_relaxed_in_r2scan": {"lattice_angstrom": [[-5.11, 0.0, 0.0], [-2.555, -7.665, 0.0], [-1.857, 0.9, 33.756]], "species": ["B", "B", "B", "B", "B", "B", "B", "B", "B", "B", "Sc", "Sc", "Sc", "Sc", "Sc", "N", "N", "N", "B", "N", "B", "B", "B", "B", "B", "B", "N", "N", "N", "N", "N", "N", "B", "B", "B", "B", "B", "B", "N", "N", "N", "N", "N", "N", "B", "B", "B", "B", "B", "B", "N", "N", "N", "N", "N", "N", "B", "B", "B", "B", "B", "B", "N", "N", "N", "N", "N", "N", "B", "B", "B", "B", "B", "B", "N", "N", "N", "N", "N", "N", "B", "B", "B", "B", "B", "B", "N", "N", "N", "N", "N", "N", "B", "B", "B", "B", "B", "B", "N", "N", "N", "N", "N", "N", "B", "B", "B", "B", "B", "B", "N", "N", "N", "N", "N", "N", "B", "B", "B", "B", "B", "B", "N", "N", "N", "N", "N", "Sc", "Sc", "Sc", "Sc", "Sc", "B", "B", "B", "B", "B", "B", "B", "B", "B", "B", "Sc", "Sc", "Sc", "Sc", "Sc", "B", "B", "B", "B", "B", "B", "B", "B", "B", "B", "Sc", "Sc", "Sc", "Sc", "Sc", "B", "B", "B", "B", "B", "B", "B", "B", "B", "B", "Sc", "Sc", "Sc", "Sc", "Sc"], "cartesian_positions_angstrom": [[-4.133, -4.746, -11.546], [-1.556, -3.191, -11.499], [-1.589, -0.129, -11.525], [-3.275, -0.13, -11.52], [-5.825, -4.731, -11.502], [-3.267, -3.193, -11.5], [-0.734, -1.67, -11.496], [-3.302, -6.266, -11.495], [-4.12, -1.666, -11.469], [-6.679, -6.26, -11.462], [-5.016, -0.148, -9.818], [-2.454, -4.7, -9.81], [-4.886, -3.29, -9.773], [-2.42, -1.583, -9.661], [-5.024, -6.276, -9.523], [-1.291, -0.098, -8.229], [-3.759, -0.074, -8.212], [-3.856, -4.927, -8.19], [-1.345, -3.12, -8.201], [-6.349, -4.753, -8.096], [-5.101, -0.026, -7.362], [-2.533, -0.036, -7.327], [-2.593, -5.045, -7.282], [-5.074, -5.008, -7.249], [-5.343, -2.592, -7.086], [-2.36, -2.592, -7.038], [-2.552, -6.381, -6.411], [-5.1, -6.371, -6.382], [-5.117, -1.293, -6.35], [-2.555, -1.291, -6.315], [-2.592, -3.839, -6.242], [-5.091, -3.821, -6.236], [-6.384, -6.382, -5.494], [-3.83, -6.379, -5.483], [-3.838, -1.282, -5.435], [-1.28, -1.268, -5.407], [-6.392, -3.858, -5.362], [-3.841, -3.827, -5.364], [-6.392, -7.655, -4.546], [-3.83, -7.654, -4.538], [-6.391, -5.132, -4.507], [-1.277, -2.557, -4.494], [-3.831, -5.124, -4.508], [-3.833, -2.543, -4.494], [-5.107, -5.123, -3.618], [-5.108, -2.55, -3.606], [-2.559, -5.123, -3.615], [-2.557, -2.547, -3.606], [-2.558, 0.006, -3.636], [0.0, 0.007, -3.633], [-5.11, -3.832, -2.71], [-5.11, -1.278, -2.71], [-2.555, -3.832, -2.71], [-2.555, -1.278, -2.71], [-5.11, -6.387, -2.71], [-2.555, -6.387, -2.71], [-3.832, -6.387, -1.807], [-3.832, -3.832, -1.807], [-6.387, -6.387, -1.807], [-1.278, -3.832, -1.807], [-1.278, -1.278, -1.807], [-3.832, -1.278, -1.807], [-3.832, -5.11, -0.903], [-3.832, -2.555, -0.903], [-6.387, -5.11, -0.903], [-1.278, -2.555, -0.903], [-1.278, 0.0, -0.903], [-3.832, 0.0, -0.903], [0.0, 0.0, 0.0], [-2.555, -5.11, 0.0], [-2.555, 0.0, 0.0], [-5.11, -5.11, 0.0], [-5.11, -2.555, 0.0], [-2.555, -2.555, 0.0], [-2.555, -6.387, 0.903], [-2.555, -3.832, 0.903], [-5.11, -6.387, 0.903], [-5.11, -3.832, 0.903], [-5.11, -1.278, 0.903], [-2.555, -1.278, 0.903], [-3.832, -1.278, 1.807], [-6.387, -6.387, 1.807], [-1.278, -1.278, 1.807], [-3.832, -6.387, 1.807], [-3.832, -3.832, 1.807], [-1.278, -3.832, 1.807], [-3.832, 0.0, 2.71], [-6.387, -5.11, 2.71], [-1.278, 0.0, 2.71], [-3.832, -5.11, 2.71], [-3.832, -2.555, 2.71], [-1.278, -2.555, 2.71], [-2.555, -2.565, 3.607], [-2.555, 0.002, 3.603], [-5.11, -2.568, 3.605], [0.0, 0.004, 3.604], [-2.555, -5.101, 3.608], [-5.11, -5.1, 3.607], [-5.11, -1.283, 4.505], [-5.108, -6.382, 4.513], [-2.556, -6.379, 4.514], [-2.554, -1.283, 4.508], [-2.554, -3.833, 4.533], [-5.109, -3.833, 4.528], [-1.273, -1.301, 5.395], [-3.836, -1.298, 5.394], [-3.836, -6.362, 5.402], [-6.384, -6.357, 5.399], [-1.277, -3.832, 5.44], [-3.832, -3.832, 5.438], [-1.279, -0.006, 6.307], [-6.388, -7.657, 6.303], [-1.275, -2.547, 6.338], [-3.832, -2.544, 6.336], [-6.39, -5.112, 6.342], [-3.835, -5.114, 6.342], [-2.56, -0.225, 7.121], [-2.558, -7.436, 7.119], [-5.107, -2.475, 7.176], [-5.111, -5.189, 7.178], [-2.564, -2.574, 7.336], [-2.566, -5.091, 7.339], [-2.579, -1.116, 8.191], [-2.578, -6.547, 8.19], [-2.57, -3.831, 8.205], [-5.116, -5.411, 8.524], [-5.116, -2.252, 8.521], [-4.258, -6.914, 9.71], [-4.26, -0.747, 9.71], [-4.286, -3.831, 9.677], [-6.838, -5.333, 9.764], [-1.727, -2.327, 9.764], [-0.865, -0.77, 11.475], [-5.976, -6.892, 11.475], [-3.435, -5.364, 11.503], [-3.436, -2.297, 11.503], [-5.975, -3.83, 11.496], [-2.579, -6.897, 11.483], [-2.581, -0.768, 11.486], [-2.589, -3.832, 11.518], [-5.131, -5.369, 11.54], [-5.132, -2.296, 11.537], [-4.282, -6.905, 13.291], [-6.84, -5.363, 13.293], [-4.286, -3.831, 13.304], [-1.731, -2.3, 13.292], [-4.282, -0.758, 13.293], [-5.139, -5.37, 15.087], [-2.584, -3.836, 15.086], [-5.139, -2.301, 15.083], [-2.584, -0.769, 15.081], [-2.584, -6.901, 15.081], [-3.428, -5.361, 15.085], [-5.983, -3.827, 15.084], [-3.427, -2.294, 15.088], [-0.873, -0.762, 15.086], [-5.982, -6.893, 15.082], [-4.282, -6.899, 16.879], [-6.838, -5.364, 16.878], [-4.284, -3.831, 16.879], [-1.729, -2.298, 16.877], [-4.283, -0.765, 16.876], [-5.139, -5.37, 18.671], [-2.584, -3.834, 18.667], [-5.138, -2.302, 18.672], [-2.583, -0.77, 18.667], [-2.585, -6.902, 18.668], [-3.428, -5.361, 18.668], [-5.983, -3.826, 18.669], [-3.427, -2.294, 18.67], [-0.874, -0.761, 18.67], [-5.982, -6.895, 18.667], [-4.284, -6.897, 20.477], [-6.841, -5.362, 20.448], [-4.285, -3.84, 20.465], [-1.721, -2.29, 20.468], [-4.285, -0.768, 20.46]]}}], "notes_on_the_results": {"notes": ["the search could add or remove atoms at the chemical potentials given, as if from a reservoir, and the interface energy includes what that gained; had the two crystals been their only source, with pure elements left over, the same cells would give 4.68 J/m², or less if those elements reacted in turn"]}, "run_times": ["structure search with the learned potential PET-MAD (177 atoms): 1,995 s on 16 vCPUs (AMD EPYC).", "r²SCAN relaxation in our DFT code (177 atoms): 440 s on 16 vCPUs (Intel Xeon).", "r²SCAN single point in our DFT code (177 atoms): 611 s on 16 vCPUs (Intel Xeon)."]}